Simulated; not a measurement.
{"property": "capture of carriers at a defect's level", "host": "β-Si₃N₄", "formula": "Si3N4", "space_group": "P6_3/m", "defect": "Ge on a site of Si next to a vacancy of Si", "symbol": "Ge_Si–v_Si", "level": "(-1/-2)", "series": ["Capture at the levels of Ge_Si–v_Si in β-Si₃N₄", "Capture at the (-1/-2) level of Ge_Si in β-Si₃N₄, alone and with a neighbouring defect", "Capture at the (-1/-2) level of v_Si in β-Si₃N₄, alone and with a neighbouring defect"], "method": "Every value is calculated by DFT, and not measured, in our plane-wave PAW DFT code. Each is under its method's name: the screened hybrid HSE06; DD-r²SCAN, which is r²SCAN with a share of 1/ε∞ = 0.248 of unscreened exact exchange; the middle-range hybrid HISS; or plain r²SCAN, whose gap is too narrow. The cell has 168 sites, on r²SCAN's lattice, with one mean-value k-point and smooth cutoffs centred on 480 eV (HSE06 and HISS) and 510 eV (DD-r²SCAN and r²SCAN). Each charge's start came from a search of many sites, shapes and spins in r²SCAN and HSE06, on an earlier build, or from further HSE06 relaxations that bettered it. HSE06 relaxed those starts. To find two states that a downhill path joins, one charge's structure is then given the other charge and relaxed. Each method relaxed both states at those spins, and followed each along the line through the minima, with closed shells kept unpolarised. Lower electronic states were searched for at both minima's structures, and not at the other points. The points take a looser SCF tolerance than the default, which moved a test's energy by under 0.2 meV. Where the carrier leaves its orbital on the defect, the difference of the two curves is extended as a straight line. Levels have Kumagai and Oba's correction (Phys. Rev. B 89, 195205), and count from that method's own band edges. The ions beyond the cell are added, as a second vibration that a point charge displaces, to the relaxation energies, Huang–Rhys factors, light, barriers and cross-sections. Cross-sections follow Alkauskas, Yan and Van de Walle (Phys. Rev. B 90, 075202), on each method's anharmonic curves. All take HSE06's electron–phonon coupling with the bands within 26 meV of the edge, uncorrected for the cell's charge, and a point charge's Sommerfeld factor at HSE06's harmonic mean mass. That analysis is by our own code. There is no spin–orbit coupling, dispersion term, vibrational entropy or narrowing of the gap by vibrations.", "lab_check": {"result": "This kind missed most of the marks that were set before it was compared with measurements. Only its levels passed. The figures are HSE06's, mostly for Si, Ge and GaN, and no gate oxide or silicon nitride was checked.", "levels": "Passed in HSE06 and DD-r²SCAN, and missed in the other two. 55 of 57 were found, and missed by 0.13 eV on average (10% of the gap), and by up to 0.67. DD-r²SCAN's missed by 0.13, HISS's by 0.18 and r²SCAN's by 0.28. Differences within a host missed by 0.14 eV, which is 90% of their mean size, though those over 0.2 eV had the right sign in 93% of pairs. The only three in oxides (Ga₂O₃ and ZnO) were all about 0.4 eV too shallow (34 to 71% of their depth). HSE06's gaps of GaN and AlN are 8% too narrow, and the other hybrids' 5 to 16% too wide. Oxides' gaps may be further off.", "relaxation_energies": "Missed. 20 were too large by 0.17 eV on average (53% of the measured mean), as an offset and not a factor, and the other hybrids' were larger still. In GaN about 0.07 eV of that comes from how the measured ones are defined. Changes within a host were good to 28%, and those over 0.1 eV had the right sign in 96% of pairs. Ten phonon energies were 37% too low, largely as they leave out the ions beyond the cell.", "light": "Missed. All 16 energies were too low, by 0.45 eV on average (17%; DD-r²SCAN's missed by 12% and HISS's by 11%) and by up to 1.3 in ZnO, though changes over 0.2 eV within a host all had the right sign. Ten widths in GaN were within 11% on average, but their order was unreliable.", "cross_sections": "Missed badly. 30 of 44 got a value. The 16 that release under three times their relaxation energy were off by a median factor of 10, and by up to 10⁵. The other 14 were off by a median factor of about 6,000, and by up to 10¹⁰ or more, nearly all too low, as were all 7 at attractive centres.", "barriers": "Missed. The cross-sections' own had a value for only 11, which missed by 0.02 eV on average, or as much as their size. Of the 16 classical barriers on the curves, 8 were under 0.1 eV, and the rest were 0.12 to 2.3 eV. So a high barrier or a small cross-section here doesn't show that the real capture is slow."}, "known_error": "A random sample, of 69 levels of 25 defects, was repeated in HSE06 in a cell about twice as large, at one k-point. In gaps over 2 eV the levels moved by 0.3% of the gap on average, the relaxation energies by 1.5% of their mean and the barriers by 5% of theirs. In narrower gaps those were 1.3%, 7% and 27%, the last mostly in a few cases. Cross-sections typically moved under twofold, but at worst by over 10⁵ (in Ge). By the later, fuller set of those repeats, about one in nine distances between the minima, and one in seven Huang–Rhys factors, moved by 10% or more. Searching 26 crossings in all coordinates changed their barriers by about 20% of their mean, and lowered 5 by over 0.1 eV. In a small cell, VASP's HSE06 repeated 172 sums of the two relaxation energies to 0.3% of their mean in the wider gaps, and to 0.5% in the narrower. In one more it ended in another electronic state, and was 55% higher. A barrier that rests on an extended curve is rough. Searching 61 defects again, with three times the random moves, found a lower state at 7 of their 183 stable charges (4%).", "definitions": "Q is the mass-weighted distance along the straight line from the higher charge's minimum (x = 0) to the lower's (x = 1). A charge's relaxation energy is its energy at the other's structure above its own minimum. Its phonon energy is from the cell's curvature along Q about that minimum, and its Huang–Rhys factor counts the phonons in its relaxation. A barrier on the curves is the least classical energy at which the two states meet, with the carrier at its band's edge. Tunnelling or a crossing off the line can make a real activation energy far lower, and a repulsive centre's field adds to it. Marcus's is (released − λ)²/4λ, for the mean relaxation energy λ, where the two are within twofold. A capture is inverted if it releases more than the final charge's relaxation energy. Light's energies are vertical ones, between the level and that band's edge. They're given where they lie in the gap and both charges keep the carrier on the defect, and don't show that it glows. A width is at half height, for a Gaussian. It takes one vibration along the line for all those in the cell, and so is narrower than they would give wherever soft and stiff ones both take part. A cross-section is for direct capture by many phonons alone, into one final structure, and is the coefficient over √(3kT/m), with the density-of-states mass. It leaves out capture through excited or hydrogen-like states, other vibrations, Auger capture and light, so a real one can be far larger. The carrier is taken to be in its band, though many oxides trap holes by themselves. A host's atom between the sites, with an empty site beside it, has sometimes just swung aside by about 1 Å, with its bonds whole. A small v is a vacancy.", "notes_with_values_in_HSE06_unless_they_name_another_method": ["Some of these results are doubtful; see the notes after them."], "band_gap_eV": {"HSE06": 5.77, "DD-r²SCAN": 6.95, "HISS": 6.62, "r²SCAN": 4.99}, "level_above_valence_band_eV": {"HSE06": 1.6, "DD-r²SCAN": 2.23, "HISS": 2.16, "r²SCAN": 1.07}, "distance_between_the_minima_u½Å": {"HSE06": 1.5, "DD-r²SCAN": 1.46, "HISS": 1.44, "r²SCAN": 1.35}, "longest_move_of_an_atom_Å": {"HSE06": 0.26, "DD-r²SCAN": 0.24, "HISS": 0.23, "r²SCAN": 0.23}, "part_of_each_relaxation_energy_from_ions_beyond_the_cell_eV": 0.21, "states": [{"charge": -1, "net_spin_μB": 1, "structure_in_HSE06": "One N lies between the sites, with 1 N at 1.47 Å, 1 Si at 1.76 Å and 1 Ge at 1.80 Å. One Ge lies 0.97 Å from a 4-fold site of Si, with 4 N at 1.80 to 1.88 Å. A 4-fold site of Si is empty, 2.81 Å from the N and 2.28 Å from the Ge. A 3-fold site of N is empty, 1.09 Å from the N and 1.61 Å from the Ge. The two empty sites are 1.73 Å apart. Those two atoms are 1.80 Å apart.", "relaxation_is_a_rough_one_from_an_extended_curve_in": "r²SCAN", "relaxation_energy_eV": {"HSE06": 0.72, "DD-r²SCAN": 0.92, "HISS": 0.98, "r²SCAN": 0.44}, "phonon_energy_meV": {"HSE06": 53, "DD-r²SCAN": 57, "HISS": 59, "r²SCAN": 46}, "Huang_Rhys_factor": {"HSE06": 11.0, "DD-r²SCAN": 14.0, "HISS": 15.0, "r²SCAN": 6.7}}, {"charge": -2, "net_spin_μB": 0, "structure_in_HSE06": "One N lies between the sites, with 1 N at 1.48 Å, 1 Si at 1.76 Å and 1 Ge at 1.80 Å. One Ge lies 0.99 Å from a 4-fold site of Si, with 4 N at 1.80 to 1.87 Å. A 4-fold site of Si is empty, 2.80 Å from the N and 2.26 Å from the Ge. A 3-fold site of N is empty, 1.09 Å from the N and 1.59 Å from the Ge. The two empty sites are 1.73 Å apart. Those two atoms are 1.80 Å apart.", "relaxation_energy_eV": {"HSE06": 1.02, "DD-r²SCAN": 1.08, "HISS": 1.11, "r²SCAN": 0.86}, "phonon_energy_meV": {"HSE06": 54, "DD-r²SCAN": 58, "HISS": 60, "r²SCAN": 54}, "Huang_Rhys_factor": {"HSE06": 17.0, "DD-r²SCAN": 17.0, "HISS": 17.0, "r²SCAN": 14.0}}], "electron_capture": {"reaction": "Ge_Si–v_Si(-1) + e⁻ → Ge_Si–v_Si(-2)", "centre": "repulsive", "energy_released_eV": {"HSE06": 4.16, "DD-r²SCAN": 4.72, "HISS": 4.47, "r²SCAN": 3.92}, "barrier_rests_on_an_extended_curve_in": "r²SCAN", "barrier_on_the_curves_eV": {"DD-r²SCAN": "over 2.5", "HISS": "over 2.5"}, "Marcus's_barrier_eV": {"HSE06": "over 2.5", "DD-r²SCAN": "over 2.5", "HISS": "over 2.5", "r²SCAN": "over 2.5"}, "emitted_light_eV": {"HSE06": 3.14, "DD-r²SCAN": 3.64, "HISS": 3.36, "r²SCAN": 3.06}, "its_width_at_0_K_eV": {"HSE06": 0.64, "DD-r²SCAN": 0.66, "HISS": 0.68, "r²SCAN": 0.62}, "absorbed_light_that_frees_the_carrier_eV": {"HSE06": 4.88, "DD-r²SCAN": 5.64, "HISS": 5.45}, "doubts_on_the_cross_section": "In HSE06 the capture releases over three times its relaxation energy, where one vibration gives far too little, and other routes usually take over.", "direct_multiphonon_cross_section_at_300_K_cm²": {"HSE06": "under 1e-24", "DD-r²SCAN": "under 1e-24", "HISS": "under 1e-24", "r²SCAN": "under 1e-24"}, "in_HSE06": {"coupling_eV_per_u½Å": 0.012, "coupling_taken_at": "Ge_Si–v_Si(-1)", "Sommerfeld_factor_at_300_K": 0.0019}}, "hole_capture": {"reaction": "Ge_Si–v_Si(-2) + h⁺ → Ge_Si–v_Si(-1)", "centre": "attractive", "energy_released_eV": {"HSE06": 1.6, "DD-r²SCAN": 2.23, "HISS": 2.16, "r²SCAN": 1.07}, "barrier_rests_on_an_extended_curve_in": "HSE06, DD-r²SCAN, HISS and r²SCAN", "barrier_on_the_curves_eV": {"HSE06": "0.1 to 0.3, by where the extension begins", "r²SCAN": "0.1 to 0.3, by where the extension begins"}, "Marcus's_barrier_eV": {"HSE06": 0.15, "DD-r²SCAN": 0.38, "HISS": 0.3, "r²SCAN": 0.07}, "emitted_light_eV": {"HSE06": 0.89, "DD-r²SCAN": 1.31, "HISS": 1.18}, "its_width_at_0_K_eV": {"DD-r²SCAN": 0.53, "HISS": 0.57}, "absorbed_light_that_frees_the_carrier_eV": {"HSE06": 2.62, "DD-r²SCAN": 3.31, "HISS": 3.27, "r²SCAN": 1.93}, "doubts_on_the_cross_section": "An attractive centre often captures much faster through its hydrogen-like states.", "direct_multiphonon_cross_section_at_300_K_cm²": {"DD-r²SCAN": 6.8e-16, "HISS": 6.9e-15}, "its_range_among_the_hybrids_in_decades": 1.0, "in_HSE06": {"coupling_eV_per_u½Å": 0.2, "coupling_taken_at": "Ge_Si–v_Si(-1)", "Sommerfeld_factor_at_300_K": 41.0}}, "agreement_between_methods": {"the_level_lies": {"in the gap's lower half": "HSE06, DD-r²SCAN, HISS and r²SCAN"}, "the_lower_barrier_on_the_curves_is": {"the hole's": "DD-r²SCAN and HISS"}, "the_electron's_capture_is": {"inverted": "HSE06, DD-r²SCAN, HISS and r²SCAN"}, "the_hole's_capture_is": {"inverted": "HSE06, DD-r²SCAN, HISS and r²SCAN"}, "range_of_λ_among_the_hybrids_as_percent_of_its_mean": 18}, "atoms_in_HSE06": {"orbital_that_takes_the_carrier": "By Löwdin's projections at x = 0.5 and one k-point, which can make like atoms differ, it has 66% on N7 (mostly p) and 8% on N11 (mostly p), and 3% on the half of the atoms that is furthest from the defect.", "bonds_and_near_distances_that_change_most_Å_from_-1_to_-2": ["N1–N7 4.041 → 3.844", "N7–Si2 1.685 → 1.615", "N7–Si3 1.692 → 1.627", "N7–N4 3.178 → 3.130", "Si3–N10 1.724 → 1.760", "Si2–N9 1.736 → 1.772", "Si3–N8 1.719 → 1.755", "Si2–N12 1.740 → 1.774", "N7–N3 3.065 → 3.097"], "columns": "atom | place at x = 0, in Å from the defect's middle | move to x = 1, in Å | moments at x = 0 and 1, in μB | Bader charges likewise", "nearest_atoms": ["N1 | 1.14 -0.58 0.01 | 0.00 0.00 -0.01 | 0.00 0.00 | -1.31 -1.31", "Ge1 | -0.62 -0.97 -0.01 | -0.01 0.03 0.01 | 0.00 0.00 | 2.21 2.22", "N2 | 1.87 -1.86 0.00 | 0.00 0.00 0.00 | 0.00 0.00 | -1.59 -1.60", "Si1 | 2.18 0.84 0.00 | -0.01 0.01 0.00 | 0.00 0.00 | 3.17 3.17", "N3 | -2.22 0.01 0.01 | -0.01 0.00 -0.01 | 0.00 0.00 | -2.11 -2.12", "N5 | -0.73 -1.97 -1.54 | 0.00 0.01 0.01 | 0.00 0.00 | -2.17 -2.18", "N6 | -0.73 -1.97 1.53 | 0.00 0.01 0.01 | 0.00 0.00 | -2.17 -2.18", "Si2 | -0.97 1.29 2.94 | 0.02 0.05 -0.08 | 0.05 0.00 | 3.19 3.18", "Si3 | -1.15 4.03 1.43 | 0.00 -0.13 0.03 | 0.04 0.00 | 3.19 3.18", "N8 | -1.98 4.47 -0.01 | 0.00 -0.04 0.02 | 0.00 0.00 | -2.39 -2.40", "N9 | -2.35 0.25 2.94 | 0.01 0.01 -0.01 | 0.01 0.00 | -2.39 -2.40", "N10 | 0.45 4.66 1.43 | -0.02 0.01 0.01 | 0.00 0.00 | -2.39 -2.40", "N11 | -2.00 4.44 2.91 | 0.01 0.03 0.01 | 0.08 0.00 | -2.34 -2.40", "N12 | -0.99 2.23 4.41 | 0.00 0.00 -0.01 | 0.01 0.00 | -2.40 -2.40"]}, "curves_in_HSE06": {"columns": "x | Q in u½Å | the cell's energy in eV above its own minimum, of Ge_Si–v_Si(-1) | of Ge_Si–v_Si(-2). Brackets mark a point that the curve leaves out, as one charge's electrons are changing their state there or before it, and a dash one that wasn't obtained.", "points": ["-1.83 | -2.75 | 2.586 | 6.288", "-1.33 | -2.00 | 1.394 | 4.381", "-0.88 | -1.32 | 0.602 | 2.867", "-0.44 | -0.66 | 0.151 | 1.700", "0.00 | 0.00 | 0.000 | 0.816", "0.25 | 0.38 | 0.046 | 0.457", "0.50 | 0.75 | 0.174 | 0.202", "0.75 | 1.13 | 0.356 | 0.050", "1.00 | 1.50 | (0.511) | 0.000", "1.42 | 2.13 | (0.769) | 0.136", "1.88 | 2.83 | (1.277) | 0.592", "2.37 | 3.55 | – | 1.393", "2.88 | 4.32 | – | 2.598"]}, "host_crystal": {"primitive_cell_Å": ["0.0000 0.0000 -2.9061", "3.8027 -6.5865 0.0000", "-7.6055 0.0000 0.0000"], "supercell_matrix": [[0, 2, 1], [0, 1, -1], [-4, -1, 0]], "nearest_image_Å": 13.2, "means_over_directions_in_r²SCAN": {"optical_permittivity": 4.02, "static_permittivity": 7.75, "mean_longitudinal_optical_phonon_meV": 130}, "masses_of_one_band_and_valley_in_HSE06": {"electron": {"density_of_states": 0.71, "harmonic_mean": 0.47}, "hole": {"density_of_states": 1.0, "harmonic_mean": 0.96}}}, "notes_on_the_results": {"notes_with_values_in_HSE06_unless_they_name_another_method": ["Ge_Si–v_Si(-1) is never the lowest charge (a negative U), by at least 0.32 eV: 0 and -2 are equal at 1.92 eV from the valence band's edge.", "In HSE06 the carrier changes its orbital on the defect between the minima. The curves keep to one orbital, so barriers beyond that change are less sure."]}, "run_times": ["HSE06 relaxation and search for lower electronic states in our DFT code, 3 runs (167 atoms): 16 to 24 s each on one H100.", "HSE06 in our DFT code: both charges' relaxations, the points of both curves, and the searches for lower electronic states (167 atoms): 166 s on one H100.", "HSE06 relaxation of the perfect supercell, and band edges in the primitive cell, in our DFT code (168 atoms): 27 s on one H200.", "HSE06 electron–phonon couplings with the band edges in our DFT code (167 atoms): 113 s on one H100.", "DD-r²SCAN in our DFT code: both charges' relaxations, the points of both curves, and the searches for lower electronic states (167 atoms): 187 s on one H100.", "DD-r²SCAN relaxation of the perfect supercell, and band edges in the primitive cell, in our DFT code (168 atoms): 17 s on one H200.", "HISS in our DFT code: both charges' relaxations, the points of both curves, and the searches for lower electronic states (167 atoms): 211 s on one H100.", "HISS relaxation of the perfect supercell, and band edges in the primitive cell, in our DFT code (168 atoms): 37 s on one H200.", "r²SCAN in our DFT code: both charges' relaxations, the points of both curves, and the searches for lower electronic states (167 atoms): 534 s on 32 vCPUs (AMD EPYC 9755).", "r²SCAN relaxation of the perfect supercell, and band edges in the primitive cell, in our DFT code (168 atoms): 12 s on 32 vCPUs (AMD EPYC)."]}